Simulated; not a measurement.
{"formula": "C12H21NO", "space_group": "P-1", "property": "Bader charges", "method": {"name": "r²SCAN+rVV10, with Bader's analysis of the density", "program": "our DFT code", "known_error": "In our tests on over 100 crystals, our DFT code's and VASP's mean charges of an element differed by 0.01 e in the median, and by about 0.3 e at most, in perchlorates, where our DFT code's match a calculation with all the electrons."}, "notes": ["Sites are numbered by element in the order of the structure's list, and are given only where an element's atoms differ by 0.05 e or more.", "A Bader charge is not an oxidation state: in a salt it's usually smaller, and in an alloy it also counts how the atoms share the space.", "Our own script averages the atoms' charges, and gives any maximum of the density on a bond between two like atoms of a non-metal or metalloid to those atoms.", "The remaining notes are on the crystal's structure and ground state.", "In a crystal of molecules, the gap in r²SCAN+rVV10 was typically 35 to 45% narrower than by G₀W₀ in our tests."], "values": {"mean_charges_e": {"C": 0.14, "H": 0.04, "O": -1.18, "N": -1.35}, "charges_of_unlike_sites_e": {"C1": 0.14, "C2": 0.03, "C3": 0.0, "C4": 0.95, "C5": 0.04, "C6": 0.01, "C7": 0.03, "C8": 0.01, "C9": -0.03, "C10": 0.55, "C11": -0.03, "C12": -0.01, "H1": 0.01, "H2": 0.0, "H3": 0.01, "H4": 0.0, "H5": 0.0, "H6": -0.01, "H7": 0.01, "H8": 0.01, "H9": 0.01, "H10": 0.05, "H11": 0.0, "H12": 0.01, "H13": 0.01, "H14": 0.01, "H15": 0.05, "H16": 0.01, "H17": 0.02, "H18": 0.03, "H19": 0.01, "H20": 0.61, "H21": -0.01}, "mean_basin_volumes_Å3": {"C": 8.0, "H": 6.5, "O": 15.7, "N": 23.0}}, "structure": {"cell": {"a": 5.86, "b": 7.338, "c": 13.286, "alpha": 89.22, "beta": 86.91, "gamma": 76.51}, "sites": [["C", "2i", 0.0486, 0.0843, 0.2414], ["C", "2i", 0.0592, 0.7584, 0.1766], ["C", "2i", 0.0865, 0.0418, 0.8116], ["C", "2i", 0.1238, 0.7397, 0.7378], ["C", "2i", 0.1291, -0.0028, 0.3457], ["C", "2i", 0.122, 0.676, 0.2797], ["C", "2i", 0.184, 0.2254, 0.0744], ["C", "2i", 0.2528, 0.128, 0.174], ["C", "2i", 0.2678, 0.1148, 0.3999], ["C", "2i", 0.2603, 0.7887, 0.3383], ["C", "2i", 0.2976, 0.7026, 0.4431], ["C", "2i", 0.3954, 0.278, 0.0203], ["H", "2i", -0.0395, 0.6704, 0.324], ["H", "2i", 0.0341, 1.0016, 0.6093], ["H", "2i", 0.0432, 0.3249, 0.8609], ["H", "2i", 0.0428, 0.3515, 0.0874], ["H", "2i", 0.1423, 0.979, 0.8839], ["H", "2i", 0.1139, 0.1341, 0.0262], ["H", "2i", 0.1312, 0.715, 0.4866], ["H", "2i", 0.1859, 0.2644, 0.3949], ["H", "2i", 0.2188, 0.7532, 0.1289], ["H", "2i", 0.2462, 0.045, 0.7658], ["H", "2i", 0.2273, 0.5319, 0.2731], ["H", "2i", 0.2769, 0.0788, 0.4798], ["H", "2i", 0.3412, 0.2153, 0.2167], ["H", "2i", 0.3526, 0.3455, 0.9477], ["H", "2i", 0.3813, -0.0042, 0.1605], ["H", "2i", 0.4123, 0.7674, 0.4851], ["H", "2i", 0.3811, 0.5538, 0.4351], ["H", "2i", 0.4473, 0.0919, 0.3677], ["H", "2i", 0.464, 0.3737, 0.0662], ["H", "2i", 0.4323, 0.3505, 0.7151], ["H", "2i", 0.5375, 0.1535, 0.0061], ["O", "2i", 0.4838, 0.7808, 0.2873], ["N", "2i", 0.2664, 0.6036, 0.723]], "relaxed_in": "r²SCAN+rVV10", "starting_structure": "a measured one from the Crystallography Open Database"}, "ground_state": {"method": "r²SCAN+rVV10", "program": "our DFT code", "energy_above_hull_meV_per_atom": 98, "magnetic_order": "none"}, "notes_on_the_results": {"notes": ["The remaining notes are on the crystal's structure and ground state.", "Its volume ends 8% smaller than in the measured structure from which it began. The calculation leaves out thermal and zero-point expansion."]}, "run_times": {"this_property": ["Our DFT code, r²SCAN+rVV10 single point with Bader charges (70 atoms, 80 k-points): 52 s on 16 vCPUs (Intel Xeon)."]}}